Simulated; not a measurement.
{"formula": "Rb3Ag2PdCl9", "space_group": "P-3m1", "property": "optical response and colour of a metal", "method": {"name": "r²SCAN+rVV10", "program": "dft", "known_error": "In our tests on 21 metals, its reflectance near 633 nm missed the measured one by 4 percentage points in the median, but by 19 to 28 in copper, TiN and AuAl₂, and in an earlier test by 38 in VN."}, "notes": ["The spectrum is that of independent particles, without local fields or spin–orbit coupling. The free electrons' damping isn't calculated, but taken as 0.1 eV. The transitions between bands are smeared by 0.1 eV, and their lifetimes, which would smooth peaks and dips, are left out.", "A reflectance is a flat surface's at normal incidence, and the colour is that of its mirror reflection in daylight. They and ε are means over polarisations. The film is free-standing and has that mean ε, and the sunlight is AM1.5G. The sphere is far smaller than the wavelength, and a value for a range is a mean over photon energy.", "The remaining notes are on the crystal's structure and ground state.", "r²SCAN+rVV10 puts Cu's and Ag's filled d levels too high, so such a compound's gap is typically 1 to 2 eV too narrow, and can close."], "caution": "Some of these results are doubtful; see the notes after them.", "structure": {"cell": {"a": 7.112, "c": 8.658}, "sites": [["Rb", "1a", 0, 0, 0], ["Rb", "2d", "1/3", "2/3", 0.3205], ["Ag", "2d", "1/3", "2/3", 0.8268], ["Pd", "1b", 0, 0, 0.5], ["Cl", "3e", 0.5, 0, 0], ["Cl", "6i", 0.16, 0.84, 0.6581]], "relaxed_in": "r²SCAN+rVV10", "starting_structure": "a calculated one from the Alexandria database"}, "values": {"unscreened_plasma_energy_of_free_electrons_eV": null, "polarisation_of_plasmon_and_onset": "none, as they are those of the mean ε", "lowest_plasmon_eV": null, "interband_onset_eV": null, "reflectance_percent": {"450 nm": 12, "550 nm": 29, "633 nm": 39, "650 nm": 40}, "permittivity_at_633_nm": {"ε1": -1.4, "ε2": 3.2}, "interband_ε2": {"0.5 eV": 20, "0.75 eV": 25, "1 eV": 18, "1.25 eV": 7.3, "1.5 eV": 5.6, "2 eV": 3.0, "3 eV": 0.75, "5 eV": 0.51}, "plasmonic_quality_−ε1/ε2_at_633_nm": 0.44, "colour_CIELAB": {"L*": 62, "a*": 2, "b*": 32, "C*": 32}, "sunlight_absorbed_by_an_opaque_piece_percent": 60, "daylight_through_a_10_nm_film_percent": 78, "width_of_hyperbolic_range_eV": 0.0, "absorption_of_a_small_sphere_in_water_um2_per_um3": {"400 to 700 nm": 32, "700 to 1350 nm": 21}, "mean_interband_ε2_from_800_to_2500_nm": 15}, "ground_state": {"method": "r²SCAN+rVV10", "program": "dft", "energy_above_hull_meV_per_atom": 0, "magnetic_order": "none"}, "notes_on_the_results": {"notes": ["In this method it is a semimetal, whose few free carriers depend on how the Fermi level is smeared. Their plasma energy comes out about 1.4 eV (1.4 across c and 1.5 along c), which is too rough to count as a value, and the plasmon gets none either.", "Up to 8 eV, the mean ε₂ of the transitions between bands has local peaks of 25 at 0.8 eV and 1.6 at 5.8 eV. It is already over 1 at 0.3 eV, the lowest energy that is looked at, so no onset is given. But it falls under 1 higher up. Counting only energies below 5 eV, it stays there longest from 2.91 eV, and that stretch ends at 5.43 eV.", "At 633 nm, by axis, ε is −0.85 + 3.5i across c and −2.6 + 2.6i along c. Depending on the polarisation, it reflects 32% across c and 52% along c, a contrast of 20 points.", "Between 0.5 and 5 eV, a small sphere of it in water absorbs with its most prominent peak at 2.01 eV, where its cross-section for each volume is 50 μm² per μm³ and ε is −2.2 + 2.3i for the polarisation that absorbs most. The sphere's plasmon needs ε₁ near −3.5 and a small ε₂.", "From 2.51 eV to 2.85 eV, ε₁ is negative for one polarisation and positive for another. But to count as hyperbolic it has to be larger in size than ε₂ in both, and no such range is 0.05 eV wide. Within that stretch it comes nearest at 2.61 eV, where ε is 0.35 + 1.2i across c and −0.37 + 1.3i along c."]}, "run_times": {"this_property": ["r²SCAN+rVV10 single point with independent-particle optics (15 atoms, 144 k-points, 184 bands, k·p interpolation between the k-points): 3.0 min on 4 vCPUs (Intel Xeon)."]}}